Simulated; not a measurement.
{"formula": "Mn2GaAl", "space_group": "Pmmm", "property": "relaxed structure and formation energy", "method": {"name": "r²SCAN", "program": "dft", "known_error": "On magnetic metals in our tests, it missed measured formation enthalpies by 0.08 eV per atom and volumes by 2% on average. Its competing phases and elements may have used one too. Put on one zero, their energies agreed within 0.13 meV per atom in nine of ten, but about one magnetic run in fifty ended in another state."}, "notes": ["A learned potential took the relaxation's first steps, and DFT finished it. No distortion of lower symmetry was looked for, except any that an order of spins or orbitals brings, so the crystal may be unstable against one.", "The hull is built from a list of measured and predicted phases of these elements, in the same method. Most of those were relaxed by a learned potential and then loosely by DFT, which in a few left the potential's cell as it was.", "In our tests the cohesive energies of 22 transition metals missed by 0.4 eV per atom on average, and a compound carries its elements' errors in proportion.", "The states at the Fermi level are averaged over about 0.1 eV.", "r²SCAN can give a metal moments that are too large, or that the real one lacks, and can choose the wrong order.", "r²SCAN's large moments on Mn made several metals' volumes over 5% too large in our tests."], "values": {"formation_energy_eV_per_atom": -0.284, "energy_above_hull_meV_per_atom": 0, "cohesive_energy_eV_per_atom": 3.51, "band_gap_eV": 0.0, "states_at_fermi_level_per_eV_per_atom": 0.33, "unenhanced_sommerfeld_coefficient_mJ_per_K2_per_mol_of_atoms": 0.78, "density_g_per_cm3": 6.13, "volume_Å3_per_atom": 13.99, "magnetic_order": "antiferromagnetic", "kind_of_order_is_decided_in_this_method": true, "net_moment_μB_per_formula_unit": 0.0, "dimensions_of_bonding": 3, "is_polar": false, "nearest_neighbours_Å": {"Mn–Al": 2.67, "Mn–Ga": 2.67}, "neighbours": {"Mn": "4 Al at 2.67 Å, 4 Ga at 2.67 Å and 4 Mn (2 at 2.77 and 2 at 2.78 Å) [cuboctahedron]", "Ga": "8 Mn at 2.67 Å, 2 Al at 2.77 Å and 2 Ga at 2.78 Å [cuboctahedron]", "Al": "8 Mn at 2.67 Å, 2 Ga at 2.77 Å and 2 Al at 2.78 Å [cuboctahedron]"}, "lowest_mixture_of_other_formulas": [{"formula": "Mn4GaAl3", "space_group": "Pmmm", "share_of_atoms": 0.571, "formation_energy_eV_per_atom": -0.304, "structure_is_from": "Alexandria"}, {"formula": "Mn6Ga5Al", "space_group": "Cmmm", "share_of_atoms": 0.429, "formation_energy_eV_per_atom": -0.251, "structure_is_from": "Alexandria"}], "energy_above_that_mixture_meV_per_atom": -2}, "structure": {"cell": {"a": 2.784, "b": 3.63, "c": 5.54}, "sites": [["Mn", "2q", 0, 0, 0.2501], ["Ga", "1f", 0.5, 0.5, 0], ["Al", "1h", 0.5, 0.5, 0.5]], "relaxed_in": "r²SCAN", "before_relaxation": {"source": "a calculated one from the Alexandria database", "space_group": "P4/mmm", "cell": {"a": 3.005, "c": 5.666}, "sites": [["Mn", "2g", 0, 0, 0.2454], ["Ga", "1c", 0.5, 0.5, 0], ["Al", "1d", 0.5, 0.5, 0.5]]}}, "notes_on_the_results": {"notes": ["The crystal's relaxation began in space group P4/mmm with 4 atoms in the primitive cell, and didn't keep that symmetry.", "The formation energy is relative to antiferromagnetic δ-Mn (lower in r²SCAN than its usual form), α-Ga and fcc Al.", "No other structure of this formula was found to lie lower."]}, "run_times": {"relaxation_and_ground_state": ["The learned potential PET-OMat, first guess at the structure, which DFT may not use (4 atoms): 7 s on 4 vCPUs (Intel Xeon).", "r²SCAN single point, 42 runs (spin-polarised): from 4 s (4 atoms, 192 k-points) to 25 s (16 atoms, 256 k-points, light settings) on 4 vCPUs, summing to 6.7 min.", "r²SCAN single point (8 atoms, 432 k-points, spin-polarised, light settings): 4 s on 16 vCPUs (AMD EPYC).", "r²SCAN relaxation, 14 runs (spin-polarised): from 10 s (8 atoms, 350 k-points, 4 steps) to 1.9 min (8 atoms, 360 k-points, 8 steps) on 4 vCPUs, summing to 8.2 min.", "r²SCAN relaxation, 2 runs (8 atoms, spin-polarised): 10 s (780 k-points, 5 steps) and 23 s (350 k-points, 4 steps) on 16 vCPUs (AMD EPYC).", "r²SCAN relaxation (8 atoms, 360 k-points, spin-polarised, 7 steps): 4 s on one H100 GPU.", "r²SCAN single point with band energies (8 atoms, 780 k-points, bands at 345 k-points, spin-polarised): 26 s on 16 vCPUs (Intel Xeon).", "Together these used 77 vCPU-minutes and 4 s of an H100."]}}